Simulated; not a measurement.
{"formula": "Tl5Nb2S4Cl9", "space_group": "Immm", "property": "Bader charges", "method": {"name": "r²SCAN+rVV10, with Bader's analysis of the density", "program": "our DFT code", "known_error": "In our tests on over 100 crystals, our DFT code's and VASP's mean charges of an element differed by 0.01 e in the median, and by about 0.3 e at most, in perchlorates, where our DFT code's match a calculation with all the electrons."}, "notes": ["Sites are numbered by element in the order of the structure's list, and are given only where an element's atoms differ by 0.05 e or more.", "A Bader charge is not an oxidation state: in a salt it's usually smaller, and in an alloy it also counts how the atoms share the space.", "Our own script averages the atoms' charges, and gives any maximum of the density on a bond between two like atoms of a non-metal or metalloid to those atoms.", "The values leave out spin–orbit coupling.", "The remaining notes are on the crystal's structure and ground state.", "The gap in r²SCAN+rVV10 is typically 20 to 30% too narrow, by our tests."], "structure": {"cell": {"a": 6.939, "b": 9.411, "c": 15.686}, "sites": [["Tl", "2a", 0, 0, 0], ["Tl", "8l", 0, 0.2834, 0.3343], ["Nb", "4j", 0.5, 0, 0.4079], ["S", "8n", 0.2558, 0.3932, 0], ["Cl", "2b", 0, 0.5, 0.5], ["Cl", "8l", 0, 0.2343, 0.1379], ["Cl", "8m", 0.2525, 0, 0.2891]], "relaxed_in": "r²SCAN+rVV10", "starting_structure": "a calculated one from the Materials Project"}, "values": {"mean_charges_e": {"Tl": 0.76, "Nb": 1.89, "S": -0.38, "Cl": -0.67}, "charges_of_unlike_sites_e": {"Cl1": -0.76, "Cl2": -0.66, "Cl3": -0.66}, "mean_basin_volumes_Å3": {"Tl": 30.0, "Nb": 11.7, "S": 22.2, "Cl": 27.8}}, "ground_state": {"method": "r²SCAN+rVV10", "program": "our DFT code", "energy_above_hull_meV_per_atom": 0, "magnetic_order": "none"}, "run_times": {"this_property": ["Our DFT code, r²SCAN+rVV10 single point with Bader charges (20 atoms, 80 k-points): 15 s on 16 vCPUs (AMD EPYC)."]}}